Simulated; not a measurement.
{"formula": "Mg3Ti9O20", "space_group": "P1", "property": "barrier to an ion's migration", "of": {"ion": "O", "charge": -2, "mechanism": "vacancy", "path": "the easiest"}, "method": {"name": "r²SCAN+U (U = 1.4 eV on Ti) in a supercell, on paths from nudged elastic bands in the learned potential PET-OMat", "program": "The DFT code, with UPET 0.3.1 and ASE 3.30 for the paths", "known_error": "For doubly charged ions in magnets we have compared only two barriers with measurements, and r²SCAN+U was within the measured range for Co in CoO, and 0.4 eV above it for Ni in NiO, where half of that came from a saddle that ended in a higher electronic state."}, "notes": ["The search ran in the learned potential PET-OMat, in a supercell of 128 atoms that repeats every 10.6 Å, with the crystal's lattice held. The vacancy is made by removing O²⁻, against a uniform background charge.", "DFT starts each form from the potential's structure, and can relax it into another, so two forms with one energy in DFT may have become the same.", "The remaining notes are on the crystal's structure and ground state.", "r²SCAN+U can choose the wrong magnetic order, or give one to a crystal that really has none.", "A U can give moments to a compound with one d electron that really has none, as it does the metal SrVO₃, and VO₂, whose ions really pair.", "With a U, an order of the d orbitals can distort a crystal far more than it really does."], "caution": "Some of these results are doubtful; see the notes after them.", "structure": {"cell": {"a": 7.464, "b": 10.467, "c": 10.699, "alpha": 97.25, "beta": 105.42, "gamma": 109.82}, "sites": [["Mg", "1a", 0, 0, 0], ["Mg", "1a", 0.0007, 0.4993, 0.9992], ["Mg", "1a", 0.4435, 0.3324, 0.5002], ["Mg", "1a", 0.4464, 0.8339, 0.5004], ["Mg", "1a", 0.5001, 0.2495, 0.0013], ["Mg", "1a", 0.502, 0.7504, 0.0006], ["Ti", "1a", 0.0738, 0.2095, 0.8181], ["Ti", "1a", 0.0762, 0.7061, 0.8194], ["Ti", "1a", 0.1909, 0.0347, 0.3139], ["Ti", "1a", 0.1907, 0.5324, 0.314], ["Ti", "1a", 0.2556, 0.2972, 0.1835], ["Ti", "1a", 0.2569, 0.8005, 0.1849], ["Ti", "1a", 0.3756, 0.6269, 0.6867], ["Ti", "1a", 0.3783, 0.1263, 0.6864], ["Ti", "1a", 0.5697, 0.4558, 0.8144], ["Ti", "1a", 0.5749, 0.958, 0.8182], ["Ti", "1a", 0.6856, 0.7823, 0.3123], ["Ti", "1a", 0.6867, 0.285, 0.3163], ["Ti", "1a", 0.7551, 0.0503, 0.1828], ["Ti", "1a", 0.7576, 0.5464, 0.1807], ["Ti", "1a", 0.8704, 0.3765, 0.6842], ["Ti", "1a", 0.8737, 0.8768, 0.6881], ["Ti", "1a", 0.9443, 0.0793, 0.5003], ["Ti", "1a", 0.9494, 0.5853, 0.5002], ["O", "1a", 0.0068, 0.8526, 0.862], ["O", "1a", 0.008, 0.3519, 0.8653], ["O", "1a", 0.0335, 0.1341, 0.1865], ["O", "1a", 0.0362, 0.6366, 0.1852], ["O", "1a", 0.0966, 0.0381, 0.684], ["O", "1a", 0.1014, 0.5479, 0.6836], ["O", "1a", 0.1425, 0.9217, 0.1361], ["O", "1a", 0.1444, 0.4226, 0.1375], ["O", "1a", 0.2068, 0.6889, 0.9975], ["O", "1a", 0.2091, 0.1892, 0.0027], ["O", "1a", 0.2311, 0.1392, 0.4998], ["O", "1a", 0.2405, 0.6451, 0.5007], ["O", "1a", 0.2995, 0.409, 0.3633], ["O", "1a", 0.3056, 0.9108, 0.3617], ["O", "1a", 0.3488, 0.7932, 0.8132], ["O", "1a", 0.3496, 0.2922, 0.8162], ["O", "1a", 0.403, 0.1967, 0.3157], ["O", "1a", 0.4124, 0.6981, 0.314], ["O", "1a", 0.4364, 0.4777, 0.638], ["O", "1a", 0.4448, 0.9802, 0.6381], ["O", "1a", 0.5065, 0.6039, 0.8635], ["O", "1a", 0.507, 0.1038, 0.8638], ["O", "1a", 0.5343, 0.8821, 0.1861], ["O", "1a", 0.5365, 0.3869, 0.1892], ["O", "1a", 0.5868, 0.2887, 0.684], ["O", "1a", 0.5991, 0.7918, 0.6875], ["O", "1a", 0.6438, 0.1699, 0.1354], ["O", "1a", 0.6445, 0.6713, 0.1384], ["O", "1a", 0.7074, 0.9381, 0.999], ["O", "1a", 0.7088, 0.4402, 0.002], ["O", "1a", 0.7372, 0.4045, 0.5003], ["O", "1a", 0.7403, 0.892, 0.5004], ["O", "1a", 0.8048, 0.1548, 0.3649], ["O", "1a", 0.8063, 0.6622, 0.3662], ["O", "1a", 0.8465, 0.5417, 0.8122], ["O", "1a", 0.8496, 0.0398, 0.8135], ["O", "1a", 0.9116, 0.9459, 0.3164], ["O", "1a", 0.9189, 0.4567, 0.3168], ["O", "1a", 0.9384, 0.7285, 0.6341], ["O", "1a", 0.9427, 0.2235, 0.636]], "relaxed_in": "r²SCAN+U (U = 1.4 eV on Ti)", "starting_structure": "a calculated one from the Materials Project"}, "values": {"barrier_eV": null}, "ground_state": {"method": "r²SCAN+U", "program": "dft", "energy_above_hull_meV_per_atom": 0, "magnetic_order": "ferrimagnetic", "kind_of_order_is_decided_in_this_method": false}, "notes_on_the_results": {"notes": ["Those differ slightly, which adds to the error of any difference between the runs, and can by itself fail a check.", "No barrier is given, since with the charge of O as a simple ion, the vacancy's supercell has no gap left, so either that isn't its charge or the supercell is too small.", "As the potential relaxes it in this supercell, without DFT, the vacancy is lowest at O5. It is as low at O6; 0.02 eV higher at O38; 0.02 eV higher at O37; and 0.39 eV higher when split, with one O between two empty sites, O13 and O19, that lie 2.75 Å apart (that O has 2 Ti at 1.95 to 2.03 Å and 1 Mg at 1.97 Å). In r²SCAN+U, the split form on O14/O20 is the lowest, and the split form on O13/O19 is as low, the split form on O33/O40 is 0.11 eV higher, O22 is 0.14 eV higher, O13 is 0.16 eV higher, O19 is 0.18 eV higher, O14 is 0.20 eV higher, O8 is 0.22 eV higher, O20 is 0.26 eV higher, O1 is 0.28 eV higher, O21 is 0.30 eV higher, O2 is 0.30 eV higher, O38 is 0.31 eV higher, O7 is 0.31 eV higher, O27 is 0.32 eV higher, O3 is 0.32 eV higher, O6 is 0.32 eV higher, O16 is 0.32 eV higher, O5 is 0.32 eV higher, O37 is 0.34 eV higher, O17 is 0.34 eV higher, O28 is 0.35 eV higher, O25 is 0.36 eV higher, O35 is 0.38 eV higher, O24 is 0.38 eV higher, O23 is 0.39 eV higher, O36 is 0.39 eV higher, O15 is 0.43 eV higher, O4 is 0.44 eV higher, O40 is 0.48 eV higher, O18 is 0.48 eV higher, O26 is 0.49 eV higher, O34 is 0.50 eV higher, the split form on O34/O39 is 0.50 eV higher, O39 is 0.52 eV higher, O33 is 0.53 eV higher, O32 is 0.88 eV higher, O11 is 0.90 eV higher, O12 is 1.01 eV higher and O31 is 1.02 eV higher.", "Energies are counted from the vacancy's lowest form, and the potential's values, in the same supercell, are in brackets. Those values, all of the potential's other figures below and the lengths of the hops come from structures that the potential relaxed and DFT didn't. The potential's figures are counted from its own lowest form, which it puts 0.39 eV below the one that is lowest in r²SCAN+U. The vacancy's hops calculated in r²SCAN+U are one from O22 to O27, of 2.72 Å, with its saddle at 0.29 eV (1.06); one from the split form on O14/O20 to O14, of 1.37 Å, at 0.40 eV (0.70); one from O8 to O2, of 2.73 Å, at 0.45 eV (1.06); one from O13 to O8, of 2.43 Å, at 0.48 eV (0.81); one from O1 to O7, of 2.75 Å, at 0.55 eV (1.06); one from O21 to O28, of 2.75 Å, at 0.55 eV (1.06); one from O19 to O21, of 2.43 Å, at 0.57 eV (0.80); one from O22 to O20, of 2.43 Å, at 0.60 eV (0.80); one from O2 to O40, of 2.48 Å, at 0.90 eV (1.08); one from O14 to O7, of 2.43 Å, at 1.09 eV (0.81).", "DFT's steps broke off before they had settled the saddle at 1.09 eV, so that energy is only the last step's, and is no result. The potential's own energies, on structures that it relaxed and DFT didn't, give 1.08 eV in this supercell. DFT has no energy for the saddle that limits the path, so none of its figures counts as a value.", "In the supercell the potential has 1.06 eV for the saddle that limits its own easiest path, and on the same structures, with no atom moved, a second potential, MACE-MPA-0, has 0.61 eV.", "The remaining notes are on the crystal's structure and ground state.", "The crystal's relaxation began in space group Cm with 32 atoms in the primitive cell, and didn't keep that symmetry.", "Against the structure on which the magnetic orders were first compared, the lowest one's relaxation shifts atoms by up to 0.10 Å."]}, "run_times": {"this_property": ["The learned potential PET-OMat, relaxations and nudged elastic bands for a vacancy's hops, then single points of the smaller cell in MACE-MPA-0 (127 atoms, at least 194 paths, minima and saddles relaxed again with 255 atoms): 3.2 h on 16 vCPUs (Intel Xeon).", "The learned potential PET-OMat, finite-difference Hessian to precondition DFT's steps, 50 runs (127 atoms): 97 s to 3.4 min each on 4 vCPUs (AMD EPYC), summing to 2.0 h.", "The DFT code, 46 runs: 86 s to 11 min each on 16 vCPUs, summing to 3.3 h.", "r²SCAN+U single point, 213 runs (127 atoms, 8 k-points, spin-polarised, charged cell): 82 s to 22 min each on 16 vCPUs, summing to 17 h.", "r²SCAN+U single point, 55 runs (127 atoms, 8 k-points, spin-polarised, charged cell): 7.5 to 56 min each on 16 vCPUs, summing to 15 h.", "r²SCAN+U single point, with its SCF unconverged, 9 runs (127 atoms, 8 k-points, spin-polarised, charged cell): 21 to 84 min each on 16 vCPUs, summing to 5.6 h.", "The DFT code, 11 runs: 47 min to 5.3 h each on 32 vCPUs, summing to 24 h.", "The DFT code, 14 runs: 7.0 to 30 min each on 16 vCPUs, summing to 3.8 h.", "Together these used 1532 vCPU-hours."]}}